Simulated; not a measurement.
{"formula": "Ba2ZnSi", "space_group": "Amm2", "property": "plasma frequency and Fermi velocity", "method": {"name": "r²SCAN", "program": "The DFT code and BoltzTraP2 26.3.1", "known_error": "In our tests on 28 metals, its plasma frequencies missed the measured ones by 13% in the median and were mostly too high, most of all in the magnets Fe and FeSn, at 1.7 and 2.6 times the measured."}, "notes": ["BoltzTraP2 interpolated the bands from 1750 irreducible k-points. The sums over the Fermi surface are at 300 K, without spin–orbit coupling. The plasma frequency is Drude's, unscreened. All electrons are taken to have one mean free path λ, which isn't calculated. Correlations that make electrons heavier are left out."], "caution": "Some of these results are doubtful; see the notes after them.", "values": {"plasma_frequency_eV": 0.88, "rms_fermi_velocity_1e5_m_per_s": 2.12, "resistivity_times_mean_free_path_1e-16_ohm_m2": 151, "lowest_plasma_frequency_eV": 0.58, "highest_plasma_frequency_eV": 1.1, "resistivity_times_mean_free_path_along_best_axis_1e-16_ohm_m2": 101, "resistivity_times_mean_free_path_along_worst_axis_1e-16_ohm_m2": 330}, "structure": {"cell": {"a": 4.43, "b": 4.851, "c": 12.608}, "sites": [["Ba", "2a", 0, 0, 0], ["Ba", "2b", 0.5, 0, 0.2815], ["Zn", "2a", 0, 0, 0.6872], ["Si", "2b", 0.5, 0, 0.5827]], "relaxed_in": "r²SCAN", "starting_structure": "a calculated one from the Alexandria database"}, "ground_state": {"method": "r²SCAN", "program": "dft", "energy_above_hull_meV_per_atom": 59, "magnetic_order": "none"}, "notes_on_the_results": {"notes": ["The plasma frequency is 1.10 eV along a, 0.89 along b and 0.58 along c, with a root mean square of 0.88. On their own k-mesh, these sums have 0.23 states per eV and atom at the Fermi level.", "The resistivity times λ is 101 × 10⁻¹⁶ Ω m² along a, 143 along b and 330 along c, with a harmonic mean of 151.", "In this method it has few carriers, whose number rests on a slight overlap of the bands, so these figures are only rough."]}, "run_times": {"this_property": ["r²SCAN single point with band energies, 5 runs (4 atoms, 336 k-points): from 14 s (bands at 106 k-points) to 23 s (bands at 320 k-points) on 4 vCPUs (AMD EPYC), summing to 98 s.", "r²SCAN single point with band energies, 2 runs (4 atoms, 336 k-points): 15 s (bands at 662 k-points) and 18 s (bands at 1,750 k-points) on 16 vCPUs (AMD EPYC).", "BoltzTraP2, band interpolation and Boltzmann transport, 4 runs (4 atoms): from 2 s (2 bands, 106 irreducible k-points) to 14 s (3 bands, 1,750 irreducible k-points) on 4 vCPUs (AMD EPYC), summing to 24 s.", "Together these used 17 vCPU-minutes."]}}